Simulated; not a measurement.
{"formula": "Fe2GeO4", "space_group": "I4_1/a", "property": "barrier to an ion's migration", "of": {"ion": "O", "charge": -2, "mechanism": "vacancy", "path": "the easiest"}, "method": {"name": "r²SCAN+U (U = 2.5 eV on Fe) in a supercell, on paths from nudged elastic bands in the learned potential PET-OMat", "program": "The DFT code, with UPET 0.3.1 and ASE 3.30 for the paths", "known_error": "For doubly charged ions in magnets we have compared only two barriers with measurements, and r²SCAN+U was within the measured range for Co in CoO, and 0.4 eV above it for Ni in NiO, where half of that came from a saddle that ended in a higher electronic state."}, "notes": ["The remaining notes are on the crystal's structure and ground state.", "In our tests on oxides, the gap in r²SCAN with a U missed measured ones by 0.5 eV on average, and was about as often too wide as too narrow.", "r²SCAN+U can choose the wrong magnetic order, or give one to a crystal that really has none.", "With a U, an order of the d orbitals can distort a crystal far more than it really does."], "caution": "The crystal's structure or ground state is in some doubt; see the notes after the results.", "structure": {"origin_choice": 2, "cell": {"a": 5.953, "c": 8.469}, "sites": [["Fe", "8c", 0, 0, 0], ["Ge", "4b", 0, 0.25, 0.625], ["O", "16f", 0.0054, 0.0062, 0.7463]], "relaxed_in": "r²SCAN+U (U = 2.5 eV on Fe)", "starting_structure": "a measured one from the Crystallography Open Database"}, "values": {"barrier_eV": null}, "ground_state": {"method": "r²SCAN+U", "program": "dft", "energy_above_hull_meV_per_atom": 0, "magnetic_order": "antiferromagnetic"}, "notes_on_the_results": {"notes": ["No barrier is given, since with the charge of O as a simple ion, the vacancy's supercell has no gap left, so either that isn't its charge or the supercell is too small.", "The search ran in the learned potential PET-OMat, in a supercell of 56 atoms that repeats every 8.4 Å, with the crystal's lattice held. The vacancy is made by removing O²⁻, against a uniform background charge. O has covalent bonds here, so a real vacancy may take a lower charge.", "As the potential relaxes it in this supercell, without DFT, the vacancy is lowest on a single site. It is 0.01 eV higher on a single site, 0.01 eV higher on a single site and 0.02 eV higher on a single site. In r²SCAN+U, the plain vacancy is the lowest, and the plain vacancy is 0.07 eV higher, the plain vacancy is 0.08 eV higher and the plain vacancy is 0.13 eV higher.", "Energies are counted from the vacancy's lowest form, and the potential's values, in the same supercell, are in brackets. Those values and all of the potential's other figures below come from structures that the potential relaxed and DFT didn't. The vacancy's hops calculated in r²SCAN+U are one from the plain vacancy to the plain vacancy, of 2.98 Å along b, with its saddle at 1.52 eV (2.44); one from the plain vacancy to the plain vacancy, of 2.97 Å along b, at 1.65 eV (2.43).", "DFT's steps broke off before they had settled the saddle at 1.65 eV, so that energy is only the last step's, and is no result. The potential's own energies, on structures that it relaxed and DFT didn't, give 2.44 eV in this supercell. DFT has no energy for the saddle that limits the path, so none of its figures counts as a value.", "In the supercell the potential has 2.44 eV for the saddle that limits its own easiest path, and on the same structures, with no atom moved, a second potential, MACE-MPA-0, has 2.37 eV.", "The remaining notes are on the crystal's structure and ground state.", "The crystal's structure is within 0.1 Å of space group Fd-3m.", "The crystal's relaxation began in space group Fd-3m with 14 atoms in the primitive cell, and didn't keep that symmetry.", "Learned potentials relaxed some other structures of this formula and put them higher, and DFT didn't calculate them, so one may still be lower.", "The lowest calculated mixture of competing phases rests on the fitted energy of Fe, with which that metal's compounds are usually off by 0.1 eV for each of its atoms, and seldom by over 0.3. Alloys and other metal-rich compounds of Fe are left out in r²SCAN+U, and one of them might lower the mixture."]}, "run_times": {"this_property": ["The learned potential PET-OMat, relaxations and nudged elastic bands for a vacancy's hops, then single points of the smaller cell in MACE-MPA-0 (55 atoms, at least 27 paths, minima and saddles relaxed again with 279 atoms): 43 min on 16 vCPUs (AMD EPYC).", "The learned potential PET-OMat, finite-difference Hessian to precondition DFT's steps, 6 runs (55 atoms): 43 to 49 s each on 4 vCPUs (AMD EPYC), summing to 4.6 min.", "r²SCAN+U single point, 37 runs (55 atoms, 1 k-point, spin-polarised, charged cell): 47 s to 1.8 min each on 4 vCPUs (AMD EPYC), summing to 43 min.", "Together these used 15 vCPU-hours."]}}